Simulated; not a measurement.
{"formula": "YZnAsO", "space_group": "P4/nmm", "property": "infrared spectrum", "method": {"name": "r²SCAN, from the harmonic vibrations at Γ and the Born charges", "program": "dft", "known_error": "In our tests of r²SCAN on 200 measured infrared and Raman lines of 41 crystals, half of the frequencies were within 1.6% and nine in ten within 7%, soft ones worst, but no intensity was compared with a measurement."}, "notes": ["By symmetry, the optical modes are 2A1g + 2B1g + 4Eg, seen in Raman spectra alone; and 3A2u + 3Eu, seen in infrared spectra alone.", "The lines are at their harmonic, transverse frequencies. Stability away from Γ wasn't calculated. Only some are described one by one, mostly the strongest. Intensities are areas, averaged over directions and for a mole of the formula as it's written. A relative one has the largest as 100, and is null where symmetry forbids the line. Brackets give the direction of the field that is absorbed. Only the main shares of the kinetic energy are given. A line with no motion named may still stretch bonds.", "The remaining notes are on the crystal's structure and ground state.", "The gap in r²SCAN is typically 20 to 30% too narrow, by our tests."], "values": {"infrared_active_lines": 6, "strongest_line_cm-1": 361, "its_intensity_km_per_mol": 1500, "total_intensity_km_per_mol": 3230, "highest_polar_longitudinal_frequency_cm-1": 560, "lines": [{"frequency_cm-1": 52, "symmetry": "Eu (⊥ c)", "relative_intensity": 4, "raman_active": false, "kinetic_energy": "Y 50%, Zn 29%, As 15%"}, {"frequency_cm-1": 103, "symmetry": "A2u (∥ c)", "relative_intensity": 5, "raman_active": false, "kinetic_energy": "Y 54%, As 28%"}, {"frequency_cm-1": 151, "symmetry": "Eu (⊥ c)", "relative_intensity": 32, "raman_active": false, "kinetic_energy": "As 54%, Zn 45%"}, {"frequency_cm-1": 227, "symmetry": "A2u (∥ c)", "relative_intensity": 10, "raman_active": false, "kinetic_energy": "Zn 58%, As 39%"}, {"frequency_cm-1": 361, "symmetry": "Eu (⊥ c)", "relative_intensity": 100, "raman_active": false, "kinetic_energy": "O 87%", "motion": "stretches Y–O"}, {"frequency_cm-1": 454, "symmetry": "A2u (∥ c)", "relative_intensity": 64, "raman_active": false, "kinetic_energy": "O 87%", "motion": "stretches Y–O"}, {"frequency_cm-1": 507, "symmetry": "Eg", "relative_intensity": null, "raman_active": true, "kinetic_energy": "O 99%", "motion": "stretches Y–O"}], "all_absorbing_lines_cm-1": [52, 103, 151, 227, 361, 454], "their_relative_intensities": [4, 5, 32, 10, 100, 64]}, "structure": {"origin_choice": 2, "cell": {"a": 3.938, "c": 8.879}, "sites": [["Y", "2c", 0.25, 0.25, 0.3782], ["Zn", "2a", 0.75, 0.25, 0], ["As", "2c", 0.25, 0.25, 0.8197], ["O", "2b", 0.75, 0.25, 0.5]], "relaxed_in": "r²SCAN", "starting_structure": "a calculated one from the Materials Project"}, "ground_state": {"method": "r²SCAN", "program": "dft", "energy_above_hull_meV_per_atom": 0, "magnetic_order": "none"}, "notes_on_the_results": {"notes": ["The Born charges, as means over directions and each element's atoms, are 4.67 for Y, 1.57 for Zn, −2.92 for As and −3.32 for O."]}, "run_times": {"this_property": ["r²SCAN DFPT Γ-point phonons, permittivity and Born charges with their ground state (8 atoms, 100 k-points, 1,176-point k-mesh for the field's response in a reduced basis): 1.9 min on 16 vCPUs (Intel Xeon)."]}}